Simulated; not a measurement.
{"formula": "NaEuSiO4", "space_group": "Pnma", "property": "effective masses", "method": {"name": "r²SCAN without spin–orbit coupling or phonons, as the bare bands' conductivity masses, averaged over each edge's carriers at 300 K", "program": "The DFT code and BoltzTraP2 26.3.1"}, "notes": ["A carrier's mass is the harmonic mean over directions.", "The distance to the next band is the least at one k-point, among the states within 0.1 eV of the edge.", "A density-of-states mass is that of one band with both spins which would hold as many carriers.", "Spin–orbit coupling on its heavy atoms can change the masses markedly.", "The moments are held in their order, which a real crystal may have lost at 300 K. Another order, even of nearly the same energy, can halve or double a heavy mass.", "The remaining notes are on the crystal's structure and ground state.", "r²SCAN puts Eu's filled 4f levels too high, which narrows the gap of a compound of divalent Eu or closes it, and its volume can be 5% too small. It also binds trivalent Eu too weakly, by about 0.6 eV for each Eu atom beyond its usual error, in our test against measurement.", "Beside the open 4f shell of trivalent Ce, Eu or Yb, the gap in r²SCAN usually opens at the 4f levels, and was 4 to 8 times too narrow in our tests on five oxides.", "r²SCAN can choose the wrong magnetic order, or give one to a crystal that really has none."], "caution": "Some of these results are doubtful; see the notes after them.", "values": {"electron_mass_mₑ": 18, "electron_masses_by_direction_mₑ": {"along b": 12, "along a": 18, "along c": 48}, "electron_density_of_states_mass_mₑ": 12, "effective_density_of_conduction_states_at_300_K_per_cm3": 1e+21, "conduction_bottom_at": "Γ", "distance_to_the_next_conduction_band_of_its_spin_eV": 0.0, "distance_to_the_conduction_bottom_of_the_other_spin_eV": 3.77, "hole_mass_mₑ": 2.5, "hole_masses_by_direction_mₑ": {"along b": 1.2, "along a": 5.5, "along c": 6.0}, "hole_density_of_states_mass_mₑ": 1.9, "effective_density_of_valence_states_at_300_K_per_cm3": 6.5e+19, "valence_top_at": "Γ", "distance_to_the_next_valence_band_of_its_spin_eV": 0.0, "distance_to_the_valence_top_of_the_other_spin_eV": 0.55}, "structure": {"cell": {"a": 11.26, "b": 6.59, "c": 5.122}, "sites": [["Na", "4a", 0, 0, 0], ["Eu", "4c", 0.2193, 0.25, 0.4859], ["Si", "4c", 0.404, 0.25, 0.9319], ["O", "4c", 0.0396, 0.25, 0.6778], ["O", "4c", 0.3942, 0.25, 0.2468], ["O", "8d", 0.1662, 0.5559, 0.2961]], "relaxed_in": "r²SCAN", "starting_structure": "a guess, made by putting other elements into another crystal's structure, and relaxing or resizing it with learned potentials"}, "ground_state": {"method": "r²SCAN", "program": "dft", "energy_above_hull_meV_per_atom": 0, "magnetic_order": "ferromagnetic"}, "notes_on_the_results": {"notes": ["The gap of these bands, 0.48 eV, is well under HSE06's, 3.42, so their edges may be other states than the real ones, or have other shapes.", "The remaining notes are on the crystal's structure and ground state.", "Learned potentials relaxed some other structures of this formula and put them higher, and DFT didn't calculate them, so one may still be lower.", "Its Eu has a moment of about 6 μB, which marks it as trivalent, or nearly so. The real trivalent ion has no moment in its ground state, since its orbital moment, which is left out here, cancels its spin. r²SCAN also puts its one empty majority-spin 4f level at or just above the Fermi level, which closes any real gap or makes it far too narrow."], "on_the_method": {"known_error": "We have no test on magnets or on bands as narrow as its electrons', whose masses depend strongly on the functional, and whose real carriers often hop as small polarons."}}, "run_times": {"this_property": ["r²SCAN single point with band energies, 8 runs (28 atoms, 128 k-points, spin-polarised): from 37 s (bands at 1 k-point) to 2.6 min (bands at 160 k-points) on 16 vCPUs (Intel Xeon), summing to 13 min.", "BoltzTraP2, band interpolation and Boltzmann transport (28 atoms, 12 bands, 338 irreducible k-points): 5 s on 4 vCPUs (AMD EPYC).", "Together these used 3.5 vCPU-hours."]}}